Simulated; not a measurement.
{"formula": "RuO2", "space_group": "Pa-3", "property": "relaxed structure and ground state", "method": {"name": "revPBE+D3", "program": "dft", "in_general": "The crystal is relaxed with density functional theory in a plane-wave PAW code, using revPBE+D3, with spin. That is revPBE, a GGA functional, with the D3(BJ) correction for dispersion forces. DFT starts from a learned potential's guess (PET-MAD or PET-OMat) where that lies near the starting structure, and from the starting structure too where the guess goes far. A few collinear magnetic orders are tried wherever a moment survives, and the relaxation keeps the starting symmetry unless such an order lowers it. All this is at 0 K, for perfectly ordered crystals, without zero-point energy, spin–orbit coupling or a Hubbard U."}, "structure": {"cell": {"a": 4.853}, "sites": [["Ru", "4a", 0, 0, 0], ["O", "8c", 0.3512, 0.3512, 0.3512]], "relaxed_in": "revPBE+D3", "starting_structure": "a calculated one from the Materials Project", "before_relaxation": {"space_group": "Pa-3", "cell": {"a": 4.842}, "sites": [["Ru", "4a", 0, 0, 0], ["O", "8c", 0.3509, 0.3509, 0.3509]]}}, "values": {"volume_Å3_per_atom": 9.52, "density_g_per_cm3": 7.73, "formation_energy_eV_per_atom": -0.842, "band_gap_eV": 0.0, "magnetic_order": "none"}, "notes_on_the_results": {"notes": ["Relaxed RuO₂: space group Pa-3, 12 atoms in the primitive cell, 9.52 Å³ per atom, 7.73 g/cm³", "Neighbours: Ru has 6 O at 1.99 Å [RuO₆ octahedron, angles 82 to 98°]. O has 3 Ru at 1.99 Å. The shortest Ru–Ru distance is 3.43 Å.", "Formation energy: −0.842 eV per atom, from hcp Ru (space group P6_3/mmc) and O₂ molecules.", "Magnetism: no moments. No lower state came from starting with parallel or opposed spins.", "Band gap (revPBE+D3): none, so it is a metal. The density of states at the Fermi level, averaged over about 0.1 eV, is 0.47 per eV per atom."]}, "run_times": {"this_calculation": ["revPBE+D3 single point, 10 runs: from 3 s (12 atoms, 250 k-points, light settings) to 49 s (24 atoms, 128 k-points, spin-polarised, light settings) on 4 vCPUs, summing to 2.7 min.", "revPBE+D3 single point (24 atoms, 5×5×5 k-mesh, spin-polarised, light settings): 6 s on 16 vCPUs (AMD EPYC).", "revPBE+D3 relaxation (12 atoms, 432 k-points, 4 steps): 18 s on 4 vCPUs (Intel Xeon).", "revPBE+D3 single point with band energies (12 atoms, 432 k-points, bands at 121 k-points): 10 s on 4 vCPUs (AMD EPYC).", "s-dftd3, D3 dispersion energies at several volumes (12 atoms): 2 s on 4 vCPUs (AMD EPYC).", "Together these used 14 vCPU-minutes."]}}